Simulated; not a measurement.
{"formula": "EuF2", "space_group": "Fm-3m", "property": "Mössbauer parameters", "of": {"nucleus": "151Eu"}, "method": {"name": "r²SCAN", "program": "dft", "known_error": "In our tests its isomer shifts missed 26 measured ones by 1.3 mm/s on average, of a range of 14."}, "notes": ["The parameters are for atoms at rest. Velocities are for the γ ray of 21.54 keV.", "The isomer shift is against EuF₃, from the density at the nucleus by a straight line that is fitted to the measured shifts of 26 sites. It spreads the shifts of Eu(II) about half as widely again as they are measured. For Eu(III) it has held only in oxides and a fluoride. Beside Cl and Br, r²SCAN left that ion partly divalent, and its shift 4 mm/s too low.", "The remaining notes are on the crystal's structure and ground state.", "r²SCAN can make the volume of a compound of divalent Eu 5% too small.", "Going by its formulas, the lowest mixture of competing phases holds more trivalent Eu than the crystal does. r²SCAN binds that ion too weakly, and so puts the crystal too low against that mixture, by up to about 60 meV per atom.", "r²SCAN puts europium's filled 4f states too high, so the real gap may be much wider than r²SCAN's.", "r²SCAN can choose the wrong magnetic order, or give one to a crystal that really has none."], "caution": "The crystal's structure or ground state is in some doubt; see the notes after the results.", "values": {"sites": {"Eu": {"isomer_shift_mm_per_s": -15.1, "quadrupole_coupling_mm_per_s": 0}}}, "structure": {"cell": {"a": 5.807}, "sites": [["Eu", "4a", 0, 0, 0], ["F", "8c", 0.25, 0.25, 0.25]], "relaxed_in": "r²SCAN", "starting_structure": "a measured one from the Crystallography Open Database"}, "measured": ["The measured isomer shift of its Eu atoms is −13.58 mm/s, against EuF₃, by Mössbauer spectroscopy (quoted by Steudel et al., Materials, 2018)."], "ground_state": {"method": "r²SCAN", "program": "dft", "energy_above_hull_meV_per_atom": 0, "magnetic_order": "ferromagnetic", "kind_of_order_is_decided_in_this_method": false}, "notes_on_the_results": {"notes": ["No hyperfine field is given, since in our tests at Eu and Gd its contact part was 3 to 8 times the whole measured field.", "The remaining notes are on the crystal's structure and ground state.", "The magnetic order is undecided, since the lowest states are too close to rank with confidence.", "The gap depends on the order: in r²SCAN and on the same k-points, another state, with opposed spins and no net moment, has a gap of 0.30 eV."]}, "run_times": {"this_property": ["r²SCAN single point with electric field gradients (3 atoms, 27×27×27 k-mesh, spin-polarised): 19 s on 16 vCPUs (AMD EPYC).", "r²SCAN single point with electric field gradients (3 atoms, 20×20×20 k-mesh, spin-polarised): 25 s on 4 vCPUs (AMD EPYC).", "Together these used 6.7 vCPU-minutes."]}}